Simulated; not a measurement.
{"material": "Mg3Pd", "space_group": "P6_3/mmc (194)", "method": "Plane-wave PAW DFT in our DFT code, on a perfect, fully ordered crystal, which may really be disordered, or stable only at another pressure or temperature. The main method, r²SCAN, relaxed it at 0 K within its space group, and searched its primitive cell for a lower electronic or magnetic state. Its Fermi surface is in r²SCAN, PBEsol, LAK (the meta-GGA of Lebeda, Aschebrock and Kümmel), HSE06 and r²SCAN with spin–orbit coupling, all from that structure and any moments, with no further search. Spin–orbit coupling is left out unless it's named. The interpolated bands were cut into sheets at a row of energies, for a thermal mean at 295 K, and Chambers's formula was summed over the electrons' semiclassical orbits on them, without magnetic breakdown. Except in any section on phonons, the scattering isn't calculated. Every state is assumed to have either the same mean free path λ or the same relaxation time, whose size then cancels from the weak-field Hall coefficient. In r²SCAN, PBEsol, LAK, HSE06 and r²SCAN with spin–orbit coupling the sheets are the program's coarser ones, since the run with the usual ones failed. The Hall tensors for assumed scattering in r²SCAN, PBEsol, LAK, HSE06 and r²SCAN with spin–orbit coupling, at 295 K, and any bands' parts of them, come instead from further runs, in which our own code summed the weak-field limit of Chambers's formula over the sheets' triangles, with no orbits. Those sheets were cut at the usual accuracy, though in PBEsol, LAK, HSE06 and r²SCAN with spin–orbit coupling without the program's optional refinement.", "definitions": "The Hall tensor R is that of E = (R B) × J, and is negative for electrons. Its mean is a third of its trace. The Hall density is 1/|eR|, from that mean, and counts the carriers only for a single round pocket. ρλ is the resistivity times an equal path, and its mean is that of the mean conductivity. The Hall mobility is the size of the mean R over the mean resistivity, so in an anisotropic metal it mixes directions. It's left out where the anisotropy is extreme, or puts it above the mobility for every choice of axes. The ballistic conductance is per area of the named plane. x lies along a, y in the plane of a and b, and z at right angles to both.", "tests": "Our tests, as shares of a Hall tensor's largest component (or of 0.5e-10 m³/C, if that is more), for assumed scattering: in the main method, finer meshes and sheets moved about 4,000 metals' tensors at 0 K by a median 0.3%, about one in 100 by over 10%, and the worst by 56%. Our own sum over the triangles stands in for the orbits where the usual sheets failed, where ρλ differs over tenfold between directions, or where the tensors at 0 and 295 K lie very far apart. In PBEsol, VASP with BoltzTraP2 repeated 131 cells of up to 8 atoms within a median 2.5% for equal paths and 5% for equal times, though a tenth were over about 20% off, and the worst 73%. The finer settings moved the mean transverse magnetoresistance at 100 T nm by a median 0.3% of itself and up to 20%, where it's over 0.001%. HSE06's k-mesh is twice as coarse as the others', and neither it nor the phonons' meshes were tested.", "lab_check": "Our Hall coefficients missed their lab check, which was fixed beforehand for equal paths. In 15 nonmagnetic compounds at room temperature, two of them silicides and none an aluminide, the main method's differed from the measured ones by a median 59%, with one sign wrong, and 5 of 14 elements' signs were wrong too. For equal times the compounds' differed by 57%, with no sign wrong. With the phonons' own scattering they differed by 39%, with no sign wrong, in the 14 that gave a value. Most of the measurements are of films or were read off figures, and three doubtful ones were left out. Other studies of three of our worst misses, which we looked for only afterwards, differ from those used by up to tenfold and lie nearer to ours, so these figures may overstate our errors up to twofold.", "series": ["The Mg–Pd system: Hall coefficients", "Crystals in P6_3/mmc with 2+4 Mg and 2 X in the primitive cell: Hall coefficients"], "doubts": ["Some of these results are doubtful; see the notes after them."], "with_the_phonons'_scattering": "Its phonons weren't calculated, so its stability is unchecked too.", "Hall_coefficient_at_295_K_for_assumed_scattering_1e-10_m3_C": {"r²SCAN": {"equal_mean_free_paths": {"field along a": -0.179, "field along c": 0.67, "mean": 0.104}, "equal_relaxation_times": {"field along a": 0.182, "field along c": 1.18, "mean": 0.513}}, "PBEsol": {"equal_mean_free_paths": {"field along a": -0.272, "field along c": 0.644, "mean": 0.033}, "equal_relaxation_times": {"field along a": 0.138, "field along c": 1.09, "mean": 0.455}}, "LAK": {"equal_mean_free_paths": {"field along a": -0.11, "field along c": 0.595, "mean": 0.125}, "equal_relaxation_times": {"field along a": 0.146, "field along c": 1.04, "mean": 0.445}}, "HSE06": {"equal_mean_free_paths": {"field along a": -0.228, "field along c": 0.603, "mean": 0.049}, "equal_relaxation_times": {"field along a": 0.038, "field along c": 0.927, "mean": 0.334}}, "r²SCAN with spin–orbit coupling": {"equal_mean_free_paths": {"field along a": -0.437, "field along c": 0.742, "mean": -0.044}, "equal_relaxation_times": {"field along a": 0.099, "field along c": 1.2, "mean": 0.466}}}, "its_mean_for_equal_paths": {"sign": "It's within 0.05e-10 m³/C of zero in at least one method, so its sign is unsure.", "range_across_methods_1e-10_m3_C": 0.169, "as_percent_of_their_mean_size": 240.0}, "from_that_mean": {"r²SCAN": {"sign": "as of holes", "Hall_density_1e22_per_cm3": 59.9, "Hall_density_per_atom": 11.6, "Hall_mobility_for_each_nm_of_path_cm2_V_s": 0.107}, "LAK": {"sign": "as of holes", "Hall_density_1e22_per_cm3": 49.8, "Hall_density_per_atom": 9.65, "Hall_mobility_for_each_nm_of_path_cm2_V_s": 0.131}}, "by_band_in_r²SCAN_for_equal_paths": {"about": "The bands near the Fermi level, upwards in energy, but for those with next to no part. Two that a screw axis sticks together on a face of the zone count as one.", "bands": [{"percent_of_the_conductivity": 8.1, "part_of_the_mean_Hall_coefficient_1e-10_m3_C": 0.405}, {"percent_of_the_conductivity": 32.7, "part_of_the_mean_Hall_coefficient_1e-10_m3_C": 1.04}, {"percent_of_the_conductivity": 59.2, "part_of_the_mean_Hall_coefficient_1e-10_m3_C": -1.34}]}, "magnetoresistance": {"about": "The rise of the resistivity in a field, in % and to no finer than 0.001, for equal paths. It depends only on the field times the path. A mean is over fields and currents along x, y and z. These values have no lab check.", "transverse_mean": {"r²SCAN": {"100 T nm": 2.8, "1000 T nm": 45.0}, "PBEsol": {"100 T nm": 2.7, "1000 T nm": 46.0}, "LAK": {"100 T nm": 2.9, "1000 T nm": 46.0}, "HSE06": {"100 T nm": 2.9, "1000 T nm": 47.0}, "r²SCAN with spin–orbit coupling": {"100 T nm": 3.3, "1000 T nm": 64.0}}, "longitudinal_mean": {"r²SCAN": {"100 T nm": 1.6, "1000 T nm": 24.0}, "PBEsol": {"100 T nm": 1.5, "1000 T nm": 24.0}, "LAK": {"100 T nm": 1.7, "1000 T nm": 25.0}, "HSE06": {"100 T nm": 1.6, "1000 T nm": 25.0}, "r²SCAN with spin–orbit coupling": {"100 T nm": 1.3, "1000 T nm": 21.0}}, "in_r²SCAN_at_100_T_nm": {"field along x": {"current along x": 1.7, "current along y": 2.4, "current along z": 4.0}, "field along y": {"current along x": 2.5, "current along y": 1.6, "current along z": 3.9}, "field along z": {"current along x": 1.9, "current along y": 1.9, "current along z": 1.5}}}, "Fermi_surface": {"r²SCAN": {"rho_lambda_1e-16_ohm_m2": {"along a": 10.2, "along c": 8.96, "mean": 9.73}, "mean_speed_1e5_m_s": 9.19, "ballistic_conductance_1e15_S_m2": {"(0001)": 0.796, "(10-10)": 0.74, "(11-20)": 0.72, "(10-11)": 0.776}}, "PBEsol": {"rho_lambda_1e-16_ohm_m2": {"along a": 10.1, "along c": 9.03, "mean": 9.71}, "mean_speed_1e5_m_s": 8.82, "ballistic_conductance_1e15_S_m2": {"(0001)": 0.793, "(10-10)": 0.744, "(11-20)": 0.725, "(10-11)": 0.778}}, "LAK": {"rho_lambda_1e-16_ohm_m2": {"along a": 10.0, "along c": 8.82, "mean": 9.58}, "mean_speed_1e5_m_s": 9.41, "ballistic_conductance_1e15_S_m2": {"(0001)": 0.812, "(10-10)": 0.752, "(11-20)": 0.731, "(10-11)": 0.789}}, "HSE06": {"rho_lambda_1e-16_ohm_m2": {"along a": 9.93, "along c": 8.83, "mean": 9.53}, "mean_speed_1e5_m_s": 10.4, "ballistic_conductance_1e15_S_m2": {"(0001)": 0.81, "(10-10)": 0.757, "(11-20)": 0.735, "(10-11)": 0.793}}, "r²SCAN with spin–orbit coupling": {"rho_lambda_1e-16_ohm_m2": {"along a": 10.3, "along c": 9.45, "mean": 9.99}, "mean_speed_1e5_m_s": 9.08, "ballistic_conductance_1e15_S_m2": {"(0001)": 0.759, "(10-10)": 0.728, "(11-20)": 0.708, "(10-11)": 0.759}}}, "at_0_K": {"Hall_coefficient_1e-10_m3_C": {"r²SCAN": {"equal_mean_free_paths": {"field along a": -0.315, "field along c": 0.771, "mean": 0.047}, "equal_relaxation_times": {"field along a": 0.165, "field along c": 1.2, "mean": 0.509}}}, "largest_change_of_a_component_with_finer_meshes_and_sheets_in_r²SCAN": {"equal_mean_free_paths": {"1e-10_m3_C": 0.002, "percent_of_the_largest_component": 0.3}, "equal_relaxation_times": {"1e-10_m3_C": 0.001, "percent_of_the_largest_component": 0.1}}}, "copper_calculated_likewise": {"Hall_coefficient_at_295_K_1e-10_m3_C": {"with_the_phonons'_scattering": {"r²SCAN": -0.399, "PBEsol": -0.389, "RPBE": -0.477}, "equal_mean_free_paths": {"r²SCAN": -0.357, "PBEsol": -0.358, "LAK": -0.35, "HSE06": -0.375}, "equal_relaxation_times": {"r²SCAN": -0.452, "PBEsol": -0.453, "LAK": -0.444, "HSE06": -0.472}}, "transverse_magnetoresistance_at_100_T_nm_percent": {"r²SCAN": 0.027, "PBEsol": 0.027, "LAK": 0.027, "HSE06": 0.028}}, "structure_in_r²SCAN": {"conventional_cell": {"lengths_A": [4.631, 4.631, 8.3473], "angles_deg": [90.0, 90.0, 120.0]}, "primitive_vectors_A": [[4.631, 0.0, 0.0], [-2.3155, 4.0105, 0.0], [0.0, 0.0, 8.3473]], "fractional_sites": [["Mg", 0.0, 0.0, 0.25], ["Mg", 0.0, 0.0, 0.75], ["Mg", 0.3333, 0.6667, 0.5761], ["Mg", 0.6667, 0.3333, 0.0761], ["Mg", 0.6667, 0.3333, 0.4239], ["Mg", 0.3333, 0.6667, 0.9239], ["Pd", 0.3333, 0.6667, 0.25], ["Pd", 0.6667, 0.3333, 0.75]]}, "notes_on_the_results": {"doubts": ["In HSE06 the program warned of a possible lower state, with a gap or unpaired spins, though true metals can get that warning too. None was searched for.", "For a field along at least one axis, the Hall coefficient's sign depends on the scattering.", "In r²SCAN its bands' parts of the mean Hall coefficient for equal paths nearly cancel, so unequal scattering could change even its sign."]}, "run_times": ["r²SCAN relaxation of the crystal, with a search for lower electronic states, in our DFT code (8 atoms): 36 s on 32 vCPUs (AMD EPYC).", "r²SCAN Fermi sheets at 295 K, with their orbits in a magnetic field, in our DFT code, in which at least one calculation stopped for want of memory: 21 s on 16 vCPUs (AMD EPYC).", "r²SCAN Fermi sheets at 295 K, with their orbits in a magnetic field, in our DFT code (8 atoms): 139 s on 16 vCPUs (Intel Xeon).", "r²SCAN Fermi sheets at 0 K, with their orbits in a magnetic field, in our DFT code, 2 runs (8 atoms): 31 to 129 s each on 16 vCPUs (AMD EPYC 9755, Intel Xeon).", "PBEsol Fermi sheets at 295 K, with their orbits in a magnetic field, in our DFT code, in which at least one calculation stopped for want of memory: 29 s on 16 vCPUs (Intel Xeon).", "PBEsol Fermi sheets at 295 K, with their orbits in a magnetic field, in our DFT code (8 atoms): 28 s on 16 vCPUs (AMD EPYC).", "LAK Fermi sheets at 295 K, with their orbits in a magnetic field, in our DFT code, in which at least one calculation stopped for want of memory: 33 s on 16 vCPUs (Intel Xeon).", "LAK Fermi sheets at 295 K, with their orbits in a magnetic field, in our DFT code (8 atoms): 35 s on 16 vCPUs (AMD EPYC).", "HSE06 Fermi sheets at 295 K, with their orbits in a magnetic field, in our DFT code, in which at least one calculation stopped for want of memory: 80 s on 16 vCPUs (AMD EPYC).", "HSE06 Fermi sheets at 295 K, with their orbits in a magnetic field, in our DFT code (8 atoms): 128 s on 16 vCPUs (Intel Xeon).", "r²SCAN with spin–orbit coupling Fermi sheets at 295 K, with their orbits in a magnetic field, in our DFT code, in which at least one calculation stopped for want of memory: 164 s on 16 vCPUs (Intel Xeon).", "r²SCAN with spin–orbit coupling Fermi sheets at 295 K, with their orbits in a magnetic field, in our DFT code (8 atoms): 72 s on 16 vCPUs (Intel Xeon).", "r²SCAN Fermi sheets at 295 K, for the sum over their triangles, in our DFT code (8 atoms): 277 s on 16 vCPUs (AMD EPYC).", "PBEsol Fermi sheets at 295 K, for the sum over their triangles, in our DFT code (8 atoms): 20 s on 16 vCPUs (AMD EPYC).", "LAK Fermi sheets at 295 K, for the sum over their triangles, in our DFT code (8 atoms): 46 s on 16 vCPUs (Intel Xeon).", "HSE06 Fermi sheets at 295 K, for the sum over their triangles, in our DFT code (8 atoms): 134 s on 16 vCPUs (Intel Xeon).", "r²SCAN with spin–orbit coupling Fermi sheets at 295 K, for the sum over their triangles, in our DFT code (8 atoms): 61 s on 16 vCPUs (AMD EPYC)."]}